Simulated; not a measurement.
{"material": "amorphous Ge₁₆Se₇₅S₉", "nominal_atomic_percent": {"Ge": 16.0, "S": 9.0, "Se": 75.0}, "how_its_cells_were_made": "A learned potential (a NEP) cooled 6 melts of about 100 atoms (starting temperature 1200 K) at 0.7 K/ps, under 0.3 GPa, and another, PET-MAD, annealed them. VASP, in r²SCAN+rVV10 without spin, then relaxed each glass's atoms and volume at 0 K. The melts were cooled under a load, which was chosen to bring six trial glasses near their measured densities. So fast a quench leaves more disorder than a real glass has, and the composition may really crystallise or unmix.", "cell": "Number 2 of 6. One cell's values scatter about the glass's.", "atoms_in_the_cell": {"Ge": 16, "S": 9, "Se": 75}, "structure": {"method": "A learned potential's quench, last relaxed in r²SCAN+rVV10 by our DFT code.", "cubic_cell_side_angstrom": 14.492, "positions_angstrom": {"Ge": [[0.37, 1.49, 7.51], [7.72, 7.35, 11.58], [7.56, 1.22, 9.01], [6.24, 2.47, 0.18], [12.8, 1.13, 9.99], [8.46, 4.72, 2.54], [3.87, 14.41, 14.41], [11.92, 0.65, 12.83], [2.34, 8.33, 1.42], [8.52, 1.26, 12.1], [11.13, 8.0, 12.79], [2.58, 3.47, 5.8], [3.08, 3.09, 12.86], [14.17, 9.32, 13.9], [8.27, 1.04, 5.67], [1.75, 5.9, 3.68]], "S": [[1.48, 6.3, 1.49], [1.5, 13.51, 2.32], [0.53, 1.03, 9.7], [7.24, 2.37, 7.15], [4.22, 6.74, 12.94], [11.73, 1.5, 8.05], [4.08, 2.57, 9.42], [0.82, 9.98, 1.19], [8.5, 10.77, 1.57]], "Se": [[8.45, 13.53, 8.9], [2.88, 0.77, 12.43], [12.22, 4.64, 2.66], [12.33, 13.2, 3.74], [5.96, 9.81, 9.0], [7.7, 2.53, 2.05], [9.95, 2.43, 4.67], [13.61, 11.11, 12.5], [12.68, 10.9, 3.72], [12.21, 8.5, 9.49], [6.38, 0.42, 4.26], [2.45, 1.19, 6.42], [9.38, 7.5, 4.95], [4.31, 9.17, 7.51], [2.06, 10.9, 4.75], [1.61, 12.39, 9.98], [9.26, 2.44, 10.18], [12.38, 12.17, 14.25], [7.75, 10.37, 6.72], [7.64, 13.67, 11.45], [9.42, 9.97, 4.91], [7.33, 11.07, 14.25], [8.5, 9.43, 10.68], [0.85, 7.86, 12.41], [0.98, 4.14, 13.05], [1.57, 4.72, 7.52], [13.96, 3.69, 7.33], [13.5, 14.24, 14.41], [6.08, 11.27, 5.33], [6.2, 0.1, 0.23], [9.92, 1.0, 14.01], [6.31, 7.12, 13.52], [12.68, 2.87, 1.12], [10.73, 13.63, 2.05], [8.2, 6.64, 8.01], [6.91, 5.95, 9.84], [8.66, 12.71, 2.68], [7.01, 6.6, 2.19], [13.02, 0.15, 6.81], [7.12, 7.2, 4.48], [2.69, 0.79, 1.85], [3.06, 12.74, 3.78], [12.94, 7.19, 11.32], [10.45, 5.65, 1.55], [1.32, 3.6, 3.79], [12.25, 8.24, 0.35], [11.87, 13.67, 10.98], [10.15, 10.08, 12.24], [9.36, 13.67, 6.43], [3.13, 8.58, 13.54], [2.76, 10.42, 10.62], [11.93, 6.91, 7.79], [2.27, 12.79, 7.81], [1.08, 7.98, 8.55], [12.45, 2.69, 11.74], [5.18, 11.08, 0.91], [4.72, 4.24, 5.41], [0.59, 11.98, 6.36], [5.45, 0.97, 10.15], [3.31, 7.27, 8.51], [4.94, 11.1, 10.86], [0.41, 2.84, 0.53], [4.14, 3.53, 0.5], [0.54, 8.57, 6.31], [5.6, 13.48, 5.94], [3.71, 8.91, 3.13], [7.18, 3.17, 12.66], [10.24, 5.44, 8.38], [8.8, 4.49, 4.89], [4.02, 4.19, 10.95], [9.53, 6.28, 12.73], [11.66, 10.22, 5.7], [14.35, 6.87, 4.86], [3.64, 12.07, 13.99], [3.92, 6.43, 4.54]]}}, "density": {"method": "The volume that VASP's r²SCAN+rVV10 gave after the learned potential's quench.", "known_error": "It was about 4% under the measured density in 32 chalcogenide glasses and films.", "g_per_cm3": 4.02}, "thermal_conductivity": {"method": "Calculated by the harmonic theory of Allen and Feldman, in r²SCAN+rVV10 without spin, by our plane-wave PAW DFT code. That relaxed the cell's atoms again at its volume, to 0.003 eV/Å, and found its force constants by perturbation theory, at 300 eV and Γ. They were interpolated to 4×4×4 wavevectors, with the long-ranged forces of the Born charges. A mode's diffusivity sums its couplings to the others by the heat flux, and we gave that sum's delta function a Gaussian's standard deviation of 0.39 meV, which is four spacings of the lower half of the modes. The modes have Bose–Einstein statistics, and the structure is frozen at every temperature. Anharmonicity, the long free paths of sound waves, any electrons' heat and a film's interfaces are left out.", "known_error": "It usually reads low, and it failed its check on changes. For about 35 chalcogenide glasses and films at room temperature, it gave a median of about 0.75 of the measured value, and 0.6 to 1.15 for eight in ten. Most bulk selenides read about 0.7, as did Ge₂Sb₂Te₅, the best-measured film, while one laboratory's films and two Te-rich glasses mostly read high. It followed the changes among bulk Ge–Ga–Se glasses, but among like tellurides it did worse than assuming none. Other temperatures are unchecked, and many such glasses soften or crystallise below 600 K.", "cautions": ["Some of these results are doubtful; see the notes after them."], "at_300_k_w_per_m_k": 0.136, "along_x_y_and_z_at_300_k_w_per_m_k": [0.147, 0.124, 0.139], "by_temperature_w_per_m_k": {"100 K": 0.125, "150 K": 0.132, "200 K": 0.134, "250 K": 0.136, "300 K": 0.136, "400 K": 0.137, "500 K": 0.138, "600 K": 0.138}, "notes_on_the_results": {"cautions": ["In this cell, some interpolated modes away from Γ are imaginary, and are left out."]}}, "dielectric_response": {"method": "Perturbation theory in r²SCAN+rVV10 by our DFT code, on one shifted k-point, with the ions' part from the harmonic modes at Γ. One soft mode can dominate that part in a cell.", "known_error": "These weren't checked against measurements, and defect levels in a quenched cell's gap can inflate them. In 99 chalcogenide cells the electronic constant was a median 6% above that of a method in VASP, and the static one 9%. In this cell, the program warned that the k-points may be too few for this response.", "electronic_dielectric_constant": 7.07, "static_dielectric_constant": 12.7, "mean_born_charges_e": {"Ge": 2.43, "S": -0.83, "Se": -0.42}}, "run_times": ["r²SCAN+rVV10 relaxation, perturbation theory with a field and Allen–Feldman sums in our DFT code (100 atoms): 1,048 s on 16 vCPUs (AMD EPYC)."]}